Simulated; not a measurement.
{"formula": "BaSr2CaPt", "space_group": "P4/mmm", "property": "relaxed structure and formation energy", "method": {"name": "r²SCAN", "program": "our DFT code", "known_error": "On alloys and other crystals with few anions or none in our tests, it missed measured formation enthalpies by 0.05 eV per atom and volumes by 1.5% on average. Its competing phases and elements may have used any of our builds. Put on one zero, their energies agreed within 0.13 meV per atom in nine of ten, but about one magnetic run in fifty ended in another state."}, "notes": ["A learned potential took the relaxation's first steps, and DFT finished it. No distortion of lower symmetry was looked for, except any that an order of spins or orbitals brings, so the crystal may be unstable against one.", "The values with spin–orbit coupling rest on a further run, with no atom moved and the spins started along c. All the others leave it out. In our tests on six compounds, our DFT code and VASP differed by 0.01 eV per atom on average in the coupling's effect on the formation energy.", "The hull is built from a list of measured and predicted phases of these elements, in the same method. Most of those were relaxed by a learned potential and then loosely by DFT, which in a few left the potential's cell as it was.", "In our tests the cohesive energies of 22 transition metals missed by 0.4 eV per atom on average, and a compound carries its elements' errors in proportion.", "The states at the Fermi level are averaged over about 0.1 eV.", "The formation energy is relative to bcc Ba, fcc Sr (ferromagnetic in r²SCAN, unlike the real metal; the moments lower that metal by about 8 meV per Sr atom), fcc Ca and fcc Pt.", "Our list of phases has no other structure of this formula, so none was compared."], "caution": "Some of these results are doubtful; see the notes after them.", "structure": {"cell": {"a": 6.074, "c": 5.804}, "sites": [["Ba", "1a", 0, 0, 0], ["Sr", "2e", 0, 0.5, 0.5], ["Ca", "1c", 0.5, 0.5, 0], ["Pt", "1d", 0.5, 0.5, 0.5]], "relaxed_in": "r²SCAN", "before_relaxation": {"source": "a calculated one from the Alexandria database", "space_group": "P4/mmm", "cell": {"a": 6.08, "c": 5.819}, "sites": [["Ba", "1a", 0, 0, 0], ["Sr", "2e", 0, 0.5, 0.5], ["Ca", "1c", 0.5, 0.5, 0], ["Pt", "1d", 0.5, 0.5, 0.5]]}}, "values": {"formation_energy_eV_per_atom": -0.439, "energy_above_hull_meV_per_atom": 55, "cohesive_energy_eV_per_atom": 3.12, "band_gap_eV": 0.0, "states_at_fermi_level_per_eV_per_atom": 0.67, "unenhanced_sommerfeld_coefficient_mJ_per_K2_per_mol_of_atoms": 1.57, "density_g_per_cm3": 4.25, "volume_Å3_per_atom": 42.83, "magnetic_order": "ferromagnetic", "kind_of_order_is_decided_in_this_method": false, "net_moment_μB_per_formula_unit": 0.29, "formation_energy_with_spin_orbit_eV_per_atom": -0.413, "band_gap_with_spin_orbit_eV": 0.0, "dimensions_of_bonding": 3, "is_polar": false, "nearest_neighbours_Å": {"Ca–Pt": 2.9, "Sr–Pt": 3.04, "Ba–Sr": 4.2}, "neighbours": {"Ba": "8 Sr at 4.20 Å and 4 Ca at 4.30 Å [cuboctahedron]", "Sr": "2 Pt at 3.04 Å (180° apart), 4 Ba at 4.20 Å and 4 Ca at 4.20 Å", "Ca": "2 Pt at 2.90 Å (180° apart), 8 Sr at 4.20 Å and 4 Ba at 4.30 Å", "Pt": "2 Ca at 2.90 Å and 4 Sr at 3.04 Å"}, "lowest_mixture_of_other_formulas": [{"formula": "Sr6Pt", "space_group": "Pnma", "share_of_atoms": 0.457, "formation_energy_eV_per_atom": -0.349, "structure_is_from": "Alexandria"}, {"formula": "Ca7Pt3", "space_group": "Pnma", "share_of_atoms": 0.286, "formation_energy_eV_per_atom": -0.769, "structure_is_by_analogy": true}, {"formula": "Ba3Pt", "space_group": "R-3", "share_of_atoms": 0.196, "formation_energy_eV_per_atom": -0.579, "structure_is_from": "our own calculations"}, {"formula": "Ba13Sr2", "space_group": "P-1", "share_of_atoms": 0.061, "formation_energy_eV_per_atom": -0.022, "structure_is_from": "Alexandria"}], "energy_above_that_mixture_meV_per_atom": 55}, "notes_on_the_results": {"notes": ["The magnetic order is undecided, since the lowest states are too close to rank with confidence. DFT often gives a metal weak moments that the real one lacks, so this one's may not be real.", "Its states at the Fermi level have no value with spin–orbit coupling, since the ground state and the further runs with it and without it don't all have the same net moment, which may or may not be the coupling's doing."]}, "run_times": {"relaxation_and_ground_state": ["The learned potential PET-MAD, first guess at the structure, which DFT may not use (5 atoms): 13 s on 4 vCPUs (Intel Xeon).", "Our DFT code, r²SCAN single point, 10 runs: from 4 s (5 atoms, 150 k-points, light settings) to 35 s (10 atoms, 72 k-points, spin-polarised, light settings) on 4 vCPUs (AMD EPYC), summing to 2.7 min.", "Our DFT code, r²SCAN relaxation, 2 runs (5 atoms, 5 steps): 17 s (180 k-points) and 23 s (384 k-points) on 4 vCPUs (AMD EPYC).", "Our DFT code, r²SCAN relaxation (5 atoms, 384 k-points, spin-polarised, 5 steps): 50 s on 16 vCPUs (Intel Xeon).", "Our DFT code, r²SCAN single point with band energies (5 atoms, 384 k-points, bands at 123 k-points, spin-polarised): 14 s on 16 vCPUs (AMD EPYC).", "Our DFT code, r²SCAN single point with density of states (5 atoms, 5×5×5 k-mesh, 10×10×10 k-mesh for the density of states, spin-polarised): 25 s on 4 vCPUs (AMD EPYC).", "Our DFT code, r²SCAN+SOC single point with density of states (5 atoms, 5×5×5 k-mesh, 10×10×10 k-mesh for the density of states): 26 s on 16 vCPUs (AMD EPYC).", "Together these used 40 vCPU-minutes."]}}